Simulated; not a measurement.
{"formula": "Rb2PtI4", "space_group": "I4/mmm", "property": "electric field gradients and quadrupole couplings", "method": {"name": "r²SCAN+rVV10", "program": "dft", "known_error": "In our tests on 74 crystals, 83 quadrupole couplings of various elements lay typically 10% from the measured ones, and within 25% four times in five, though small ones can be far off."}, "notes": ["The gradients are for atoms at rest. Vzz is the tensor's principal value of largest size. A coupling is the size of eQVzz/h, for the isotope's tabulated quadrupole moment Q (Stone, IAEA, INDC(NDS)-0833, 2021).", "Spin–orbit coupling is left out, which can move the gradients at and beside Pt and I. In our tests it moved some heavy elements' by next to nothing, and Bi's in Bi₂Se₃ by over half.", "The remaining notes are on the crystal's structure and ground state.", "In our tests on compounds of Rh, Ir, Pd, Pt or Au with oxygen or a halogen, the gap in r²SCAN+rVV10 was typically 30 to 50% narrower than HSE06's, which may itself be too wide.", "With spin–orbit coupling a gap in r²SCAN+rVV10 is usually too narrow, so it needn't be nearer the real one than the gap without."], "values": {"sites": {"Rb": {"Vzz_1e21_V_per_m2": -0.98, "asymmetry": 0.0, "isotope": "87Rb", "quadrupole_coupling_size_MHz": 3.18, "highest_NQR_line_MHz": 1.59}, "Pt": {"Vzz_1e21_V_per_m2": null}, "I": {"Vzz_1e21_V_per_m2": 58.1, "asymmetry": 0.16, "Vzz_axis": "at right angles to c (towards a neighbouring Pt)", "isotope": "127I", "quadrupole_coupling_size_MHz": 966, "highest_NQR_line_MHz": 288}}}, "structure": {"cell": {"a": 8.027, "c": 9.54}, "sites": [["Rb", "4d", 0, 0.5, 0.25], ["Pt", "2a", 0, 0, 0], ["I", "8h", 0.2316, 0.2316, 0]], "relaxed_in": "r²SCAN+rVV10", "starting_structure": "a calculated one from the Alexandria database"}, "ground_state": {"method": "r²SCAN+rVV10", "program": "dft", "energy_above_hull_meV_per_atom": 46, "magnetic_order": "none"}, "notes_on_the_results": {"notes": ["In 10²¹ V/m², Vzz comes out as −12.8 (asymmetry 0.00) at Pt. That isn't given as a value, since it's what is left of large parts that cancel, on which our codes have disagreed.", "By Löwdin's projections, I's p orbital along the axis of Vzz holds 1.54 electrons, and the two across it 1.94 each on average. These counts move charge from anions to cations, so they compare only between sites with like neighbours, and to about 0.03 electron. In our tests such counts followed large changes of a gradient, but not always those of about 10%."]}, "run_times": {"this_property": ["r²SCAN+rVV10 single point with electric field gradients (7 atoms, 5×5×5 k-mesh): 21 s on 4 vCPUs (Intel Xeon).", "r²SCAN+rVV10 single point (7 atoms, 5×5×5 k-mesh): 52 s on 4 vCPUs (Intel Xeon).", "Together these used 4.9 vCPU-minutes."]}}